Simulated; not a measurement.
{"formula": "Tl2CdSnSe4", "space_group": "I-42m", "property": "relaxed structure and ground state", "method": {"name": "AM05", "program": "VASP 6.6.1", "in_general": "The crystal is relaxed with density functional theory in VASP, a plane-wave PAW code, using AM05, a GGA functional, with spin. DFT starts from a learned potential's guess (PET-MAD or PET-OMat) where that lies near the starting structure, and from the starting structure too where the guess goes far. A few collinear magnetic orders are tried wherever a moment survives, and the relaxation keeps the starting symmetry unless such an order lowers it. All this is at 0 K, for perfectly ordered crystals, without zero-point energy, spin–orbit coupling, a Hubbard U or long-range dispersion forces. VASP gives the energies, forces and stresses, and our own optimiser moves the atoms and the cell, with the stress corrected for the finite cutoff.", "caveats": ["Spin–orbit coupling, which is left out, may narrow or close this gap. In our tests on 202 insulators with thallium, pooled over methods from PBE and r²SCAN to hybrids and G₀W₀, it took 0.15 eV off the gap in the median, and up to 1.0."]}, "structure": {"cell": {"a": 8.075, "c": 6.858}, "sites": [["Tl", "4c", 0, 0.5, 0], ["Cd", "2a", 0, 0, 0], ["Sn", "2b", 0, 0, 0.5], ["Se", "8i", 0.1735, 0.1735, 0.2642]], "relaxed_in": "AM05", "starting_structure": "a calculated one, made by putting other elements into a structure from the Materials Project or the Crystallography Open Database and relaxing it with the learned potential PET-OMat", "before_relaxation": {"space_group": "I-42m", "cell": {"a": 8.253, "c": 7.038}, "sites": [["Tl", "4c", 0, 0.5, 0], ["Cd", "2a", 0, 0, 0], ["Sn", "2b", 0, 0, 0.5], ["Se", "8i", 0.1704, 0.1704, 0.2661]]}}, "values": {"volume_Å3_per_atom": 27.95, "density_g_per_cm3": 7.1, "formation_energy_eV_per_atom": -0.431, "band_gap_eV": 0.55, "least_direct_gap_eV": 0.55, "magnetic_order": "none"}, "notes_on_the_results": {"notes": ["Relaxed Tl₂CdSnSe₄: space group I-42m, 8 atoms in the primitive cell, 27.95 Å³ per atom, 7.10 g/cm³", "Neighbours: Tl has 8 Se (4 at 3.40 and 4 at 3.49 Å) and 2 Tl at 3.43 Å. Cd has 4 Se at 2.69 Å [CdSe₄ tetrahedron, angles 95 to 117°]. Sn has 4 Se at 2.56 Å [SnSe₄ tetrahedron, angles 102 to 114°]. Se has 1 Sn at 2.56 Å, 1 Cd at 2.69 Å (Sn–Se–Cd 82°) and 4 Tl (2 at 3.40 and 2 at 3.49 Å). The shortest Cd–Sn distance is 3.43 Å.", "Formation energy: −0.431 eV per atom, from hcp Tl (space group P6_3/mmc), hcp Cd (space group P6_3/mmc), grey Sn (space group Fd-3m) and trigonal Se (space group P3_121).", "Magnetism: no moments survive from a start with parallel spins.", "Band gap (AM05): 0.55 eV, direct, at the zone-boundary point k = (1, 0, 0). Spin–orbit coupling, which is left out, may narrow or close this gap. In our tests on 202 insulators with thallium, pooled over methods from PBE and r²SCAN to hybrids and G₀W₀, it took 0.15 eV off the gap in the median, and up to 1.0. Here k is in the reciprocal axes of the conventional cell."]}, "run_times": {"this_calculation": ["The learned potential PET-MAD, first guess at the structure, which DFT may not use (8 atoms): 13 s on 4 vCPUs (AMD EPYC).", "VASP, AM05 single point (8 atoms, 3×3×3 k-mesh, spin-polarised, light settings): 24 s on 16 vCPUs (AMD EPYC).", "The learned potential PET-OMat, finite-difference Hessian to precondition DFT's relaxation, 2 runs (8 atoms): 7 to 8 s each on 4 vCPUs (Intel Xeon).", "VASP, AM05 relaxation, 2 runs (8 atoms, 3 steps): 59 s (3×3×3 k-mesh) and 3.0 min (5×5×5 k-mesh) on 16 vCPUs (AMD EPYC).", "VASP, AM05 single point with band energies (8 atoms, 5×5×5 k-mesh, bands at 63 k-points): 78 s on 16 vCPUs (Intel Xeon).", "Together these used 93 vCPU-minutes."]}}